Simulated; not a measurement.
{"formula": "Sr2Si", "space_group": "Pnma", "property": "phonon spectrum", "method": {"name": "harmonic phonons by finite displacements in r²SCAN", "program": "The DFT code for the forces and phonopy 4.13 for the interpolation, with our own scripts for the force constants and sums", "known_error": "In our tests of r²SCAN on insulators without moments, the highest optical frequency at Γ, without any longitudinal shift, was typically 1.3% from the measured one (91 crystals) and the entropy at 298 K 1.2% (62), with nine in ten within about 6 and 4%, but one soft polar mode was 30% too low."}, "notes": ["The force constants are from frozen waves at 10 distinct wavevectors, on a superlattice that is at least 16 Å across.", "The LO–TO splitting is from Born charges and ε∞ found by perturbation theory with r²SCAN.", "The optical frequencies at Γ are without the shift of the longitudinal modes.", "The sums over the modes are given whether or not the crystal survives to each temperature, and leave out anharmonicity and thermal expansion.", "An instability between the calculated wavevectors could be missed, as could a weak one to a uniform strain.", "The Debye temperature is that of a Debye spectrum with the same mean frequency, and can lie far from the usual one, which rests on the sound waves.", "The dispersion's lines are in the reciprocal axes of the conventional cell, and run from Γ up to the wave that doubles the primitive cell. A point with * is interpolated, which is least sure for the lowest branches, and can make a real mode imaginary. At ζ = 0 the longitudinal modes have their shift for that direction.", "Wavevectors q are in the reciprocal axes of the conventional cell."], "values": {"has_imaginary_modes": false, "highest_frequency_cm-1": 252, "optical_frequencies_at_gamma_cm-1": [61, 61, 64, 66, 67, 77, 79, 84, 90, 98, 99, 101, 105, 105, 111, 116, 127, 130, 130, 136, 139, 166, 175, 179, 183, 187, 190, 191, 204, 205, 213, 234, 235], "highest_longitudinal_frequency_at_gamma_cm-1": 252, "frequencies_at_zone_boundary_cm-1": {"q = (0, 0, 1/2)": [35, 35, 39, 39, 61, 61, 77, 77, 82, 82, 84, 84, 91, 91, 103, 103, 115, 115, 119, 119, 124, 124, 136, 136, 169, 169, 185, 185, 190, 190, 196, 196, 222, 222, 248, 248], "q = (1/2, 0, 0)": [39, 39, 53, 53, 53, 53, 68, 68, 79, 79, 84, 84, 94, 94, 101, 101, 103, 103, 120, 120, 120, 120, 141, 141, 177, 177, 185, 185, 190, 190, 205, 205, 220, 220, 236, 236], "q = (1/2, 1/2, 0)": [42, 42, 42, 42, 72, 72, 72, 72, 81, 81, 81, 81, 92, 92, 92, 92, 118, 118, 118, 118, 144, 144, 144, 144, 173, 173, 173, 173, 209, 209, 209, 209, 219, 219, 219, 219], "q = (1/2, 1/2, 1/2)": [45, 45, 45, 45, 69, 69, 69, 69, 81, 81, 81, 81, 98, 98, 98, 98, 116, 116, 116, 116, 144, 144, 144, 144, 174, 174, 174, 174, 203, 203, 203, 203, 223, 223, 223, 223], "q = (0, 1/2, 1/2)": [46, 46, 53, 53, 66, 66, 74, 74, 81, 81, 83, 83, 96, 96, 104, 104, 119, 119, 123, 123, 134, 134, 141, 141, 175, 175, 180, 180, 200, 200, 205, 205, 220, 220, 226, 226], "q = (1/2, 0, 1/2)": [48, 48, 54, 54, 57, 57, 65, 65, 76, 76, 87, 87, 98, 98, 105, 105, 107, 107, 118, 118, 120, 120, 128, 128, 175, 175, 185, 185, 190, 190, 194, 194, 226, 226, 242, 242], "q = (0, 1/2, 0)": [48, 48, 61, 61, 62, 62, 66, 66, 74, 74, 86, 86, 99, 99, 109, 109, 120, 120, 125, 125, 128, 128, 145, 145, 173, 173, 181, 181, 198, 198, 216, 216, 216, 216, 223, 223]}, "dispersion_cm-1": {"(ζ, 0, 0)": {"ζ = 0": [0, 0, 0, 61, 61, 66, 67, 67, 77, 79, 84, 90, 98, 101, 102, 105, 105, 111, 116, 127, 130, 130, 136, 139, 175, 179, 183, 187, 190, 191, 204, 205, 213, 221, 234, 239], "ζ = 1/4*": [23, 29, 35, 54, 57, 62, 67, 72, 77, 78, 81, 89, 98, 99, 100, 103, 107, 112, 112, 122, 125, 126, 136, 142, 175, 179, 184, 186, 190, 191, 202, 210, 213, 221, 234, 238], "ζ = 1/2": [39, 39, 53, 53, 53, 53, 68, 68, 79, 79, 84, 84, 94, 94, 101, 101, 103, 103, 120, 120, 120, 120, 141, 141, 177, 177, 185, 185, 190, 190, 205, 205, 220, 220, 236, 236]}, "(0, ζ, 0)": {"ζ = 0": [0, 0, 0, 61, 61, 64, 67, 67, 77, 79, 84, 90, 98, 99, 105, 105, 111, 114, 116, 127, 130, 130, 136, 139, 166, 175, 179, 187, 190, 191, 204, 205, 213, 234, 235, 238], "ζ = 1/4*": [36, 42, 52, 56, 58, 63, 65, 68, 71, 82, 87, 89, 94, 97, 103, 107, 116, 122, 124, 125, 131, 132, 136, 137, 168, 175, 177, 192, 197, 199, 203, 208, 212, 228, 229, 234], "ζ = 1/2": [48, 48, 61, 61, 62, 62, 66, 66, 74, 74, 86, 86, 99, 99, 109, 109, 120, 120, 125, 125, 128, 128, 145, 145, 173, 173, 181, 181, 198, 198, 216, 216, 216, 216, 223, 223]}, "(0, 0, ζ)": {"ζ = 0": [0, 0, 0, 61, 64, 64, 67, 67, 77, 79, 84, 90, 98, 99, 101, 105, 105, 111, 120, 127, 130, 130, 136, 139, 166, 179, 179, 183, 187, 190, 191, 204, 213, 234, 235, 252], "ζ = 1/4*": [17, 20, 35, 51, 55, 64, 71, 74, 80, 81, 84, 90, 93, 96, 101, 107, 110, 112, 119, 124, 125, 128, 134, 141, 167, 173, 184, 187, 188, 190, 191, 202, 216, 228, 242, 251], "ζ = 1/2": [35, 35, 39, 39, 61, 61, 77, 77, 82, 82, 84, 84, 91, 91, 103, 103, 115, 115, 119, 119, 124, 124, 136, 136, 169, 169, 185, 185, 190, 190, 196, 196, 222, 222, 248, 248]}}, "density_of_states": {"bin_width_cm-1": 20, "percent_of_modes": [0, 3, 10, 14, 12, 14, 10, 3, 7, 9, 8, 8, 1]}, "mean_frequency_cm-1": 128, "mean_frequency_by_element_cm-1": {"Sr": 97, "Si": 189}, "debye_temperature_of_the_mean_frequency_K": 245, "widest_gap_cm-1": 19, "branch_groups": [{"branches": 24, "range_cm-1": [0, 147], "kinetic_energy_percent": {"Sr": 94}}, {"branches": 12, "range_cm-1": [166, 252], "kinetic_energy_percent": {"Si": 88, "Sr": 12}}], "zero_point_energy_meV_per_atom": 23.7, "vibrational_free_energy_meV_per_atom": {"50 K": 23, "100 K": 17, "200 K": -9, "298 K": -45, "600 K": -202, "1000 K": -470}, "vibrational_entropy_J_per_K_mol_atoms": {"50 K": 6.3, "100 K": 16.5, "200 K": 31.2, "298 K": 40.6, "600 K": 57.7, "1000 K": 70.4}, "isochoric_heat_capacity_J_per_K_mol_atoms": {"50 K": 10.7, "100 K": 18.6, "200 K": 23.0, "298 K": 24.0, "600 K": 24.7, "1000 K": 24.9}, "isochoric_specific_heat_at_298_K_J_per_g_K": 0.354, "mean_on_site_force_constant_N_per_m": {"Sr": 57, "Si": 62}, "rms_displacement_along_one_axis_at_298_K_Å": {"Sr": 0.126, "Si": 0.117}, "rms_displacement_along_one_axis_at_0_K_Å": {"Sr": 0.049, "Si": 0.06}, "rms_displacement_by_axis_at_298_K_Å": {"Sr": {"a": 0.129, "b": 0.128, "c": 0.121}, "Si": {"a": 0.123, "b": 0.115, "c": 0.114}}}, "structure": {"cell": {"a": 8.132, "b": 5.142, "c": 9.58}, "sites": [["Sr", "4c", 0.0187, 0.25, 0.1739], ["Sr", "4c", 0.1506, 0.25, 0.5785], ["Si", "4c", 0.2532, 0.25, 0.8985]], "relaxed_in": "r²SCAN", "starting_structure": "a measured one from the Crystallography Open Database"}, "ground_state": {"method": "r²SCAN", "program": "dft", "energy_above_hull_meV_per_atom": 0, "magnetic_order": "none"}, "notes_on_the_results": {"notes": ["The zone's boundary is listed only where a wave doubles the cell. The softest mode there has 88% of its kinetic energy on Sr and 12% on Si, and moves the atoms mostly along b. Sr moves furthest.", "The remaining notes are on the crystal's structure and ground state.", "At its size, the gap in r²SCAN is typically 20 to 40% too narrow, by our tests, and can be under half the real one."]}, "run_times": {"this_property": ["r²SCAN single point (12 atoms, 192 k-points): 25 s on 4 vCPUs (AMD EPYC).", "r²SCAN single point, 50 runs: from 20 s (12 atoms, 192 k-points) to 67 s (24 atoms, 96 k-points) on 16 vCPUs (AMD EPYC), summing to 40 min.", "r²SCAN single point, 18 runs (48 atoms, 48 k-points): 1.8 to 2.9 min each on 16 vCPUs (AMD EPYC), summing to 38 min.", "r²SCAN DFPT permittivity and Born charges with their ground state (12 atoms, 108 k-points, further k-points of its own for the field's response): 41 s on 16 vCPUs (AMD EPYC).", "phonopy, phonon spectrum and thermal properties from given force constants (12 atoms): 2 s on 4 vCPUs (AMD EPYC).", "phonopy, phonon density of states from given force constants (12 atoms): 1 s on 4 vCPUs (AMD EPYC).", "phonopy, phonon dispersion from given force constants (12 atoms): 2 s on 4 vCPUs (AMD EPYC).", "Together these used 21 vCPU-hours."]}}